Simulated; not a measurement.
{"formula": "Sr2GaSnSe5", "space_group": "Cmc2_1", "property": "Mössbauer parameters", "of": {"nucleus": "119Sn"}, "method": {"name": "r²SCAN+rVV10", "program": "dft", "known_error": "In our tests its isomer shifts missed 27 measured ones by 0.12 mm/s on average, and its splittings were typically a quarter off, and too large for tin(II)."}, "notes": ["The parameters are for atoms at rest. Velocities are for the γ ray of 23.87 keV. The splitting has the sign of eQVzz, for the excited level's tabulated quadrupole moment Q of −132 mb (Stone, IAEA, INDC(NDS)-0833, 2021).", "The isomer shift is against CaSnO₃ or SnO₂, from the density at the nucleus by a straight line that is fitted to the measured shifts of 27 sites. How well it ranks similar crystals hasn't been tested.", "Spin–orbit coupling is left out, which can move the gradients at and beside Sn. In our tests it moved some heavy elements' by next to nothing, and Bi's in Bi₂Se₃ by over half."], "values": {"sites": {"Sn": {"isomer_shift_mm_per_s": 2.75, "quadrupole_splitting_mm_per_s": 0.34, "Vzz_1e21_V_per_m2": -3.96, "asymmetry": 0.4, "Vzz_axis": "towards a neighbouring Se"}}}, "structure": {"cell": {"a": 4.073, "b": 18.525, "c": 12.642}, "sites": [["Sr", "4a", 0, 0.112, 0], ["Sr", "4a", 0, 0.124, 0.3643], ["Ga", "4a", 0, 0.4403, 0.2458], ["Sn", "4a", 0, 0.2136, 0.6527], ["Se", "4a", 0, 0.0428, 0.6383], ["Se", "4a", 0, 0.2833, 1.002], ["Se", "4a", 0, 0.3153, 0.3109], ["Se", "4a", 0, 0.3562, 0.6793], ["Se", "4a", 0, 0.498, 0.9095]], "relaxed_in": "r²SCAN+rVV10", "starting_structure": "a calculated one from the Alexandria database"}, "ground_state": {"method": "r²SCAN+rVV10", "program": "dft", "energy_above_hull_meV_per_atom": 37, "magnetic_order": "none"}, "notes_on_the_results": {"notes": ["By Löwdin's projections, Sn's valence shell holds 1.58 s and 1.86 p electrons, of which the p orbital along the axis of Vzz holds 0.63 electrons, and the two across it 0.61 each on average. These counts move charge from anions to cations, so they compare only between sites with like neighbours, and to about 0.03 electron. In our tests an imbalance of under 0.2 electron followed the gradient poorly. In a few test crystals an s electron was worth about +3.6 mm/s of shift, and a p electron −0.4."]}, "run_times": {"this_property": ["r²SCAN+rVV10 single point with electric field gradients, 2 runs (18 atoms): 31 s (180 k-points) and 59 s (432 k-points) on 16 vCPUs (AMD EPYC).", "r²SCAN+rVV10 single point (18 atoms, 180 k-points): 75 s on 16 vCPUs (AMD EPYC).", "Together these used 44 vCPU-minutes."]}}